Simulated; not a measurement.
{"formula": "C12H30Cl2N2NiO6", "space_group": "P-1", "property": "electric field gradients and quadrupole couplings", "method": {"name": "r²SCAN+rVV10", "program": "our DFT code", "known_error": "In our tests on 74 crystals, none a known magnet or with a U, 83 quadrupole couplings lay typically 10% from the measured ones, but small ones can be far off, and in four salts with nearly degenerate d orbitals Fe's Mössbauer splittings were mostly 1.6 to 3 times too large."}, "notes": ["The gradients are for atoms at rest. Vzz is the tensor's principal value of largest size. A coupling is the size of eQVzz/h, for the isotope's tabulated quadrupole moment Q (Stone, IAEA, INDC(NDS)-0833, 2021). A site's number counts its element's sites in the structure's order.", "The gradient at Ni is less sure than the known error says. In our repeats of gradients over 0.3 × 10²¹ V/m² that passed our other checks, our DFT code's and VASP's sizes differed by over a quarter at 17 of 48 sites of Ni and 12 of 44 of Ir, against 4% of all others.", "The gradients are those of the magnetic state, whose order, uneven filling of the orbitals or slight distortion can give a site a gradient or an asymmetry that the structure's symmetry forbids. Where it makes a site's atoms differ, the largest is given. An NQR line leaves out the hyperfine field of that order, which would split it.", "Our tests had no ²H, and no ¹⁴N in a molecule. Where water or a CH₃, NH₃ or NH₄ group turns, a measured coupling is an average, and can be far smaller.", "The remaining notes are on the crystal's structure and ground state.", "Without a U, the gap in r²SCAN+rVV10 of a compound with moments on an open d shell can be several times too narrow.", "r²SCAN+rVV10 can choose the wrong magnetic order, or give one to a crystal that really has none."], "caution": "Some of these results are doubtful; see the notes after them.", "structure": {"cell": {"a": 7.228, "b": 7.325, "c": 8.862, "alpha": 110.07, "beta": 102.71, "gamma": 96.44}, "sites": [["N", "2i", 0.086, 0.929, 0.2114], ["H", "2i", 0.0533, 0.9095, 0.6153], ["H", "2i", 0.0488, 0.3677, 0.9229], ["H", "2i", 0.053, 0.2836, 0.711], ["H", "2i", 0.1289, 0.7081, 0.8106], ["H", "2i", 0.1096, 0.42, 0.4292], ["H", "2i", 0.196, 0.1128, 0.4706], ["H", "2i", 0.2343, 0.5987, 0.2568], ["H", "2i", 0.2753, 0.3248, 0.3181], ["H", "2i", 0.2913, 0.7976, 0.0985], ["H", "2i", 0.303, 0.0967, 0.7632], ["H", "2i", 0.3295, 0.7501, 0.5483], ["H", "2i", 0.3745, 0.3375, 0.9226], ["H", "2i", 0.3888, 0.1822, 0.0867], ["H", "2i", 0.3873, 1.0156, 0.2796], ["H", "2i", 0.4767, 0.7297, 0.3314], ["Ni", "1a", 0, 0, 0], ["C", "2i", 0.0671, 0.2427, 0.8202], ["C", "2i", 0.0877, 0.1053, 0.3601], ["C", "2i", 0.1279, 0.2935, 0.3277], ["C", "2i", 0.2664, 0.1991, 0.87], ["C", "2i", 0.28, 0.8765, 0.2247], ["C", "2i", 0.3267, 0.7472, 0.3239], ["O", "2i", 0.0002, 0.7258, 0.829], ["O", "2i", 0.2719, 0.1106, -0.0078], ["O", "2i", 0.3004, 0.835, 0.4857], ["Cl", "2i", 0.3684, 0.6297, 0.7444]], "relaxed_in": "r²SCAN+rVV10", "starting_structure": "a measured one from the Crystallography Open Database"}, "values": {"sites": {"N": {"Vzz_1e21_V_per_m2": -8.45, "asymmetry": 0.02, "isotope": "14N", "quadrupole_coupling_size_MHz": 4.18, "highest_NQR_line_MHz": 3.15}, "H1": {"Vzz_1e21_V_per_m2": 2.64, "asymmetry": 0.07, "isotope": "2H", "quadrupole_coupling_size_MHz": 0.182, "highest_NQR_line_MHz": 0.14}, "H2": {"Vzz_1e21_V_per_m2": 2.72, "asymmetry": 0.07, "isotope": "2H", "quadrupole_coupling_size_MHz": 0.188, "highest_NQR_line_MHz": 0.144}, "H3": {"Vzz_1e21_V_per_m2": 2.65, "asymmetry": 0.03, "isotope": "2H", "quadrupole_coupling_size_MHz": 0.183, "highest_NQR_line_MHz": 0.139}, "H4": {"Vzz_1e21_V_per_m2": 3.0, "asymmetry": 0.16, "isotope": "2H", "quadrupole_coupling_size_MHz": 0.207, "highest_NQR_line_MHz": 0.164}, "H5": {"Vzz_1e21_V_per_m2": 2.68, "asymmetry": 0.06, "isotope": "2H", "quadrupole_coupling_size_MHz": 0.185, "highest_NQR_line_MHz": 0.142}, "H6": {"Vzz_1e21_V_per_m2": 2.68, "asymmetry": 0.05, "isotope": "2H", "quadrupole_coupling_size_MHz": 0.185, "highest_NQR_line_MHz": 0.141}, "H7": {"Vzz_1e21_V_per_m2": 2.62, "asymmetry": 0.07, "isotope": "2H", "quadrupole_coupling_size_MHz": 0.181, "highest_NQR_line_MHz": 0.139}, "H8": {"Vzz_1e21_V_per_m2": 2.61, "asymmetry": 0.07, "isotope": "2H", "quadrupole_coupling_size_MHz": 0.181, "highest_NQR_line_MHz": 0.139}, "H9": {"Vzz_1e21_V_per_m2": 2.65, "asymmetry": 0.07, "isotope": "2H", "quadrupole_coupling_size_MHz": 0.183, "highest_NQR_line_MHz": 0.141}, "H10": {"Vzz_1e21_V_per_m2": 2.61, "asymmetry": 0.05, "isotope": "2H", "quadrupole_coupling_size_MHz": 0.18, "highest_NQR_line_MHz": 0.138}, "H11": {"Vzz_1e21_V_per_m2": 3.65, "asymmetry": 0.14, "isotope": "2H", "quadrupole_coupling_size_MHz": 0.252, "highest_NQR_line_MHz": 0.198}, "H12": {"Vzz_1e21_V_per_m2": 2.68, "asymmetry": 0.06, "isotope": "2H", "quadrupole_coupling_size_MHz": 0.185, "highest_NQR_line_MHz": 0.141}, "H13": {"Vzz_1e21_V_per_m2": 3.11, "asymmetry": 0.19, "isotope": "2H", "quadrupole_coupling_size_MHz": 0.215, "highest_NQR_line_MHz": 0.171}, "H14": {"Vzz_1e21_V_per_m2": 2.67, "asymmetry": 0.08, "isotope": "2H", "quadrupole_coupling_size_MHz": 0.185, "highest_NQR_line_MHz": 0.142}, "H15": {"Vzz_1e21_V_per_m2": 2.64, "asymmetry": 0.09, "isotope": "2H", "quadrupole_coupling_size_MHz": 0.183, "highest_NQR_line_MHz": 0.141}, "Ni": {"Vzz_1e21_V_per_m2": -5.49, "asymmetry": 0.44, "isotope": "61Ni", "quadrupole_coupling_size_MHz": 21.5, "highest_NQR_line_MHz": 11.1}, "C1": {"Vzz_1e21_V_per_m2": 2.73, "asymmetry": 0.23}, "C2": {"Vzz_1e21_V_per_m2": 3.03, "asymmetry": 0.3}, "C3": {"Vzz_1e21_V_per_m2": 4.43, "asymmetry": 0.16}, "C4": {"Vzz_1e21_V_per_m2": 4.31, "asymmetry": 0.19}, "C5": {"Vzz_1e21_V_per_m2": 2.89, "asymmetry": 0.19}, "C6": {"Vzz_1e21_V_per_m2": 3.66, "asymmetry": 0.19}, "O1": {"Vzz_1e21_V_per_m2": -14.7, "asymmetry": 0.91, "isotope": "17O", "quadrupole_coupling_size_MHz": 9.07, "highest_NQR_line_MHz": 2.44}, "O2": {"Vzz_1e21_V_per_m2": -17.0, "asymmetry": 0.73, "isotope": "17O", "quadrupole_coupling_size_MHz": 10.5, "highest_NQR_line_MHz": 2.9}, "O3": {"Vzz_1e21_V_per_m2": -16.7, "asymmetry": 0.93, "isotope": "17O", "quadrupole_coupling_size_MHz": 10.3, "highest_NQR_line_MHz": 2.77}, "Cl": {"Vzz_1e21_V_per_m2": 2.4, "asymmetry": 0.98, "isotope": "35Cl", "quadrupole_coupling_size_MHz": 4.74, "highest_NQR_line_MHz": 2.72}}}, "ground_state": {"method": "r²SCAN+rVV10", "program": "our DFT code", "energy_above_hull_meV_per_atom": 157, "magnetic_order": "ferromagnetic", "kind_of_order_is_decided_in_this_method": false}, "notes_on_the_results": {"notes": ["By Löwdin's projections, Cl's p orbital along the axis of Vzz holds 1.84 electrons, and the two across it 1.90 each on average. These counts move charge from anions to cations, so they compare only between sites with like neighbours, and to about 0.03 electron. In our tests an imbalance of under 0.2 electron followed the gradient poorly.", "Where the asymmetry is near 1, Vzz's sign and axis say little.", "The remaining notes are on the crystal's structure and ground state.", "Its volume ends 6% smaller than in the measured structure from which it began. The calculation leaves out thermal and zero-point expansion.", "The magnetic order is undecided, since the lowest states are too close to rank with confidence. The spins lie 7.2 Å or more apart and hardly couple, so they would be paramagnetic at all but the lowest temperatures."]}, "run_times": {"this_property": ["Our DFT code, r²SCAN+rVV10 single point with electric field gradients (53 atoms, 100 k-points, spin-polarised): 53 s on 16 vCPUs (AMD EPYC).", "Our DFT code, r²SCAN+rVV10 single point (53 atoms, 100 k-points, spin-polarised): 71 s on 16 vCPUs (AMD EPYC).", "Together these used 33 vCPU-minutes."]}}